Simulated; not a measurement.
{"formula": "Sc6GeSi2S3", "space_group": "C2/m", "property": "electric field gradients and quadrupole couplings", "method": {"name": "r²SCAN", "program": "dft", "known_error": "In our tests on 74 crystals, 83 quadrupole couplings of various elements lay typically 10% from the measured ones, and within 25% four times in five, though small ones can be far off."}, "notes": ["The gradients are for atoms at rest. Vzz is the tensor's principal value of largest size. A coupling is the size of eQVzz/h, for the isotope's tabulated quadrupole moment Q (Stone, IAEA, INDC(NDS)-0833, 2021). A site's number counts its element's sites in the structure's order."], "caution": "Some of these results are doubtful; see the notes after them.", "values": {"sites": {"Sc1": {"Vzz_1e21_V_per_m2": 0.17, "asymmetry": 0.03, "Vzz_axis": "at 51° to its shortest bond (to Si)", "isotope": "45Sc", "quadrupole_coupling_size_MHz": 0.914, "highest_NQR_line_MHz": 0.196}, "Sc2": {"Vzz_1e21_V_per_m2": 0.15, "asymmetry": 0.75, "Vzz_axis": "at 41° to its shortest bond (to S)", "isotope": "45Sc", "quadrupole_coupling_size_MHz": 0.81, "highest_NQR_line_MHz": 0.163}, "Sc3": {"Vzz_1e21_V_per_m2": 0.12, "asymmetry": 0.62, "Vzz_axis": "at 51° to its shortest bond (to S)", "isotope": "45Sc", "quadrupole_coupling_size_MHz": 0.636, "highest_NQR_line_MHz": 0.131}, "Ge": {"Vzz_1e21_V_per_m2": -3.84, "asymmetry": 0.15, "isotope": "73Ge", "quadrupole_coupling_size_MHz": 18.2, "highest_NQR_line_MHz": 3.03}, "Si": {"Vzz_1e21_V_per_m2": -1.39, "asymmetry": 0.07}, "S1": {"Vzz_1e21_V_per_m2": -1.06, "asymmetry": 0.05, "isotope": "33S", "quadrupole_coupling_size_MHz": 1.77, "highest_NQR_line_MHz": 0.887}, "S2": {"Vzz_1e21_V_per_m2": -1.04, "asymmetry": 0.03, "isotope": "33S", "quadrupole_coupling_size_MHz": 1.74, "highest_NQR_line_MHz": 0.87}}}, "structure": {"cell": {"a": 16.641, "b": 3.761, "c": 7.651, "beta": 104.71}, "sites": [["Sc", "4i", 0.1671, 0, 0.5829], ["Sc", "4i", 0.1671, 0, 0.0847], ["Sc", "4i", 0.5005, 0, 0.251], ["Ge", "2a", 0, 0, 0], ["Si", "4i", 0.3333, 0, 0.6664], ["S", "2c", 0, 0, 0.5], ["S", "4i", 0.3334, 0, 0.1666]], "relaxed_in": "r²SCAN", "starting_structure": "a calculated one from the Alexandria database"}, "ground_state": {"method": "r²SCAN", "program": "dft", "energy_above_hull_meV_per_atom": 74, "magnetic_order": "none"}, "notes_on_the_results": {"notes": ["At Sc3, a coarser mesh of k-points changes the gradient by 6%.", "At Ge, Si, S1 and S2, a coarser mesh of k-points may change the gradient by up to a quarter, or by 0.04 × 10²¹ V/m² where it is small."]}, "run_times": {"this_property": ["r²SCAN single point with electric field gradients, 2 runs (12 atoms): 13 s (450 k-points) and 26 s (972 k-points) on 16 vCPUs (AMD EPYC)."]}}